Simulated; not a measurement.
{"formula": "CsRbTcF6", "space_group": "P-31c", "property": "refractive index and optical absorption", "method": {"name": "r²SCAN by independent particles, moved to HSE06's gap, without excitons, local fields, phonons or spin–orbit coupling", "program": "dft", "known_error": "We have no test on magnets, and in our tests on 54 other crystals with direct gaps over 1.2 eV, it missed the refractive index measured below the gap by 3% on average."}, "notes": ["In a magnet one shift for all transitions is crude, and those within an ion's own shell, which colour many such crystals, are missing.", "The onsets share the error of HSE06's gap. In our one test on a magnet of a 4d or 5d metal HSE06's gap was about 2 eV wider than the measured one, and in 44 magnetic insulators of 3d metals it missed by 0.7 eV on average.", "The remaining notes are on the crystal's structure and ground state.", "r²SCAN can choose the wrong magnetic order, or give one to a crystal that really has none."], "caution": "The crystal's structure or ground state is in some doubt; see the notes after the results.", "structure": {"cell": {"a": 6.696, "c": 10.217}, "sites": [["Cs", "2b", 0, 0, 0], ["Rb", "2c", "1/3", "2/3", 0.25], ["Tc", "2d", "2/3", "1/3", 0.25], ["F", "12i", 0.0924, 0.4269, 0.643]], "relaxed_in": "r²SCAN", "starting_structure": "a calculated one from the Alexandria database"}, "values": {"refractive_index_at_long_wavelengths": 1.46, "electronic_permittivity": 2.13, "refractive_index_at_589_nm": 1.47, "refractive_index_at_589_nm_by_polarisation": {"across c": 1.47, "along c": 1.46}, "birefringence_at_long_wavelengths": 0.013, "birefringence_at_589_nm": 0.014, "abbe_number": 64, "onset_of_direct_absorption_at_1_per_μm_eV": 6.01, "onset_above_band_gap_eV": 1.5, "onset_of_direct_absorption_at_10_per_μm_eV": 7.69, "direct_absorption_at_589_nm_per_μm": 0, "efficiency_of_an_ideal_solar_cell_0.5_μm_thick_by_direct_absorption_percent": 0.0}, "ground_state": {"method": "r²SCAN", "program": "dft", "energy_above_hull_meV_per_atom": 53, "magnetic_order": "ferromagnetic", "kind_of_order_is_decided_in_this_method": false}, "notes_on_the_results": {"notes": ["Every transition is moved up by 1.63 eV, which makes the least direct gap 5.91 eV, as in HSE06. The band gap in HSE06 is 4.50 eV, and without a phonon or the flip of a spin nothing is absorbed between the two.", "The transition across r²SCAN's least direct gap, at Γ, is forbidden or nearly so: its Kane energy 2|p|²/m is under 0.01 eV. The first transition at that point whose mean Kane energy is 1 eV or more lies 1.79 eV higher.", "The polarisations' onsets lie close together: their spread, from where one reaches 1 per μm to where all do, is 0.02 eV.", "Up to 13 eV, the mean ε₂, smoothed by 0.1 eV, has 6 peaks, of which the lowest in energy and the most prominent are 3.6 at 7.9 eV, 2.3 at 9.5 eV, 4.8 at 10.3 eV and 3.1 at 11.1 eV.", "The remaining notes are on the crystal's structure and ground state.", "The magnetic order is undecided, since the lowest states are too close to rank with confidence.", "The gap depends on the order: in r²SCAN and on the same k-points, another state, with opposed spins and no net moment, has a gap that is 0.06 eV wider.", "Without a U, the gap in r²SCAN of a compound with moments on an open d shell can be several times too narrow."]}, "run_times": {"this_property": ["HSE06 single point with band energies (18 atoms, 18 k-points, bands at 3 k-points, spin-polarised): 36 s on 16 vCPUs (Intel Xeon).", "r²SCAN single point with independent-particle optics (18 atoms, 144 k-points, 163 bands, k·p interpolation between the k-points, spin-polarised): 49 s on 16 vCPUs (Intel Xeon).", "r²SCAN single point with independent-particle optics (18 atoms, 144 k-points, 1 k-point for the optics, 49 empty bands, spin-polarised): 35 s on 16 vCPUs (Intel Xeon).", "Together these used 32 vCPU-minutes."]}}